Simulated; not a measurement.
{"formula": "Mg3AuGa", "space_group": "C2/m", "property": "orbital make-up of the electronic states", "method": {"name": "r²SCAN, with Löwdin's projections of the states", "program": "our DFT code", "known_error": "In our tests on 61 crystals, our DFT code and VASP agreed within 0.05 eV on a centre and 1 point on a share nine times in ten, but another choice of orbitals often changes a share by 10 to 60% of itself, and typically moves a centre by 0.1 eV, or by 0.3 for an early metal's d and 0.7 for a metal's p."}, "notes": ["Our DFT code projects the states on free atoms' orbitals, made orthogonal by Löwdin's method, and our own script averages over energy, so counts and shares are approximate.", "A shell's centre is the mean energy of the middle 80% of its filled states, over all its element's atoms, and its marks are the means around their 10% and 90% points. Its count includes its share of the bonds, so a formally empty shell has one too.", "Energies are from the Fermi level, and states are counted down to −12 eV, or −17 for Ga 4s and Ga 4p. A shell may have gaps between its marks, so its centre is a mean and needn't be a level. Weight in a distant band can pull a mark far out, and the centre too.", "Densities of states are of both spins, and are converged to about 5%, except beside narrow peaks and in dips. Those at the Fermi level are averaged over about 0.1 eV, so beside a steep edge they take in its tail.", "These states are calculated without spin–orbit coupling, which would split Au 5d."], "caution": "Some of these results are doubtful; see the notes after them.", "values": {"filled_shells": {"Au 5d": {"electrons_per_atom": 9.8, "centre_eV": -5.24, "lower_mark_eV": -6.0, "upper_mark_eV": -4.3}, "Ga 4s": {"electrons_per_atom": 1.5, "centre_eV": -6.5, "lower_mark_eV": -8.9, "upper_mark_eV": -1.8}, "Ga 4p": {"electrons_per_atom": 3.4, "centre_eV": -2.82, "lower_mark_eV": -6.3, "upper_mark_eV": -0.6}}, "states_at_the_fermi_level_per_eV_per_atom": 0.33, "mean_states_per_eV_per_atom_in_ranges_from_the_fermi_level": {"−1.5 to 0 eV": 0.34, "−0.3 to 0 eV": 0.3, "0 to 0.3 eV": 0.32, "0 to 1.5 eV": 0.3}, "shares_at_the_fermi_level_percent": {"Ga 4p": 30, "Ga 4s": 6, "Au 5d": 3, "the rest": 61}, "states_at_the_fermi_level_per_eV_per_atom_of_its_element": {"Au 5d": 0.052, "Ga 4s": 0.098, "Ga 4p": 0.49}}, "structure": {"cell": {"a": 9.732, "b": 4.391, "c": 9.655, "beta": 107.6}, "sites": [["Mg", "4i", 0.0967, 0, 0.3992], ["Mg", "4i", 0.2475, 0, 0.7527], ["Mg", "4i", 0.404, 0, 0.0946], ["Au", "4i", 0.1204, 0, 0.1187], ["Ga", "4i", 0.3886, 0, 0.3882]], "relaxed_in": "r²SCAN", "starting_structure": "a calculated one from the Alexandria database"}, "ground_state": {"method": "r²SCAN", "program": "our DFT code", "energy_above_hull_meV_per_atom": 69, "magnetic_order": "none"}, "notes_on_the_results": {"notes": ["Within 1.5 eV of the Fermi level the density of states, per eV and atom and averaged over about 0.1 eV, is highest (0.38) at −1.40 eV. Within 1.5 eV of the Fermi level it is lowest (0.24) at +1.00 eV.", "The rest of the states lies in shells that aren't named, such as most elements' outer s, or in no orbital, as between the atoms. At the Fermi level it is so large that the named shells are a poor description. Most metals' empty p shells aren't projected on, so their neighbours' counts and shares take in part of that weight."]}, "run_times": {"this_property": ["Our DFT code, r²SCAN single point with density of states (10 atoms, 324 k-points, 2,023-point k-mesh for the density of states): 32 s on 16 vCPUs (AMD EPYC)."]}}